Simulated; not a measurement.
{"formula": "FeIr4", "space_group": "I4/m", "property": "phonon-limited electrical resistivity", "method": {"name": "Harmonic phonons and their coupling to each spin's electrons by linear response in PBEsol, without spin–orbit coupling, and then the Boltzmann equation with the spins held in the ground state's order, whose result our own script scales to the converged plasma energies", "program": "dft", "known_error": "It leaves out magnons and disorder of the spins, and in our tests it gave 0.24 to 0.79 times the measured resistivities of seven magnets that are ordered at 300 K, and Fe's current a polarisation of 21%, against 77% measured in a film (arXiv:2412.20531)."}, "notes": ["Its metals are perfectly ordered here, and a real alloy of them may not be. The resistivity is the ordered model's. Scattering by disorder is left out, and can far outweigh the phonons', so the disordered alloy's may be many times higher.", "The mesh of phonons stands for a supercell 11 Å wide.", "The resistivity that is given without an axis is the inverse of the conductivity's mean over directions, any mean free path is a mean too, and each plasma energy a root mean square.", "Magnons and disorder of the spins are left out. They add to the resistivity and mix the two spins' currents, the more so the nearer the ordering temperature is, which isn't calculated here. Spin–orbit coupling, which mixes the spins, is left out too, and may matter with Ir.", "A magnet's phonons are interpolated plainly, with no correction from the mesh for the Fermi surface, which can put λ a fifth or more off.", "These numbers are for spins that are held in order, which can itself make directions differ. If the real crystal orders only below 300 K, or not at all, then at 300 K its current isn't polarised, and any disordered moments may scatter more than the phonons do.", "It's in PBEsol since we don't run r²SCAN's linear response on magnets.", "The remaining notes are on the crystal's structure and ground state.", "r²SCAN puts the magnetic metals Cr, Fe and Co too low in energy beside many of their compounds, so one that has been made can seem unstable, most of all where that element is among its competing phases.", "r²SCAN can give a metal moments that are too large, or that the real one lacks, and can choose the wrong order."], "caution": "Some of these results are doubtful; see the notes after them.", "values": {"resistivity_300K_microohm_cm": 28, "principal_resistivity_300K_microohm_cm": [25, 28, 34], "current_weighted_mean_free_path_300K_nm": 4.0, "size_of_the_currents_spin_polarisation_percent": 0, "carriers_by_spin": {"each": {"plasma_energy_eV": 3.0, "states_at_fermi_level_per_eV_per_atom": 0.47, "electron_phonon_coupling_lambda": 0.44, "transport_electron_phonon_coupling": 0.45}}}, "measured": ["Measured on FeIr4 (alloy, Fm-3m): resistivity 21.2 μΩ cm (295 K, dc four-probe)."], "structure": {"cell": {"a": 6.015, "c": 3.831}, "sites": [["Fe", "2a", 0, 0, 0], ["Ir", "8h", 0.1999, 0.3973, 0]], "relaxed_in": "r²SCAN", "starting_structure": "a calculated one from the Alexandria database"}, "ground_state": {"method": "r²SCAN", "program": "dft", "energy_above_hull_meV_per_atom": 19, "magnetic_order": "antiferromagnetic"}, "notes_on_the_results": {"notes": ["The values aren't for the structure given, but for the one to which it relaxes again in PBEsol, where its volume is 2.5% smaller. The moments within its atoms' spheres are 26% below the ground state's.", "The two spins conduct alike along every direction, so the current isn't polarised.", "Any mean free path isn't scaled to the converged plasma energies, and its convergence wasn't checked. With an eighth of the points on the mesh for the Fermi surface, the resistivity differs by up to 1%. For any spin that carries much of the current, the full mesh's density of states is within 3% of the converged one. The phonons' own mesh wasn't refined. The phonons were calculated directly at none of the wavevectors that would double the magnetic cell, so an instability there could be missed."]}, "run_times": {"this_property": ["PBEsol single point (10 atoms, 72 k-points, spin-polarised): 7 s on 4 vCPUs (Intel Xeon).", "PBEsol single point (10 atoms, 648 k-points, spin-polarised): 11 s on 16 vCPUs (Intel Xeon).", "PBEsol relaxation (10 atoms, 300 k-points, spin-polarised, 6 steps): 11 s on 16 vCPUs (Intel Xeon).", "PBEsol DFPT electron–phonon coupling with its ground state and Boltzmann resistivity (10 atoms, 243 k-points, 9-point q-mesh, 4,608-point fine k- and q-mesh, spin-polarised): 2.3 h on 60 vCPUs (Intel Xeon).", "Together these used 137 vCPU-hours."]}}